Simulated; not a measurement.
{"formula": "LiCdNbO4", "space_group": "Cmcm", "property": "electric field gradients and quadrupole couplings", "method": {"name": "r²SCAN", "program": "dft", "known_error": "In our tests on 74 crystals, 83 quadrupole couplings of various elements lay typically 10% from the measured ones, and within 25% four times in five, though small ones can be far off."}, "notes": ["The gradients are for atoms at rest. Vzz is the tensor's principal value of largest size. A coupling is the size of eQVzz/h, for the isotope's tabulated quadrupole moment Q (Stone, IAEA, INDC(NDS)-0833, 2021). A site's number counts its element's sites in the structure's order.", "The remaining notes are on the crystal's structure and ground state.", "In a wide-gap oxide of Ti, V, Nb, Ta, Mo or W, the gap in r²SCAN is typically 0 to 15% below the measured edge of absorption, by our tests."], "caution": "Some of these results are doubtful; see the notes after them.", "values": {"sites": {"Li": {"Vzz_1e21_V_per_m2": -0.195, "asymmetry": 0.12, "isotope": "7Li", "quadrupole_coupling_size_MHz": 0.189, "highest_NQR_line_MHz": 0.095}, "Cd": {"Vzz_1e21_V_per_m2": -3.77, "asymmetry": 0.91}, "Nb": {"Vzz_1e21_V_per_m2": 6.56, "asymmetry": 0.36, "Vzz_axis": "along a", "isotope": "93Nb", "quadrupole_coupling_size_MHz": 50.8, "highest_NQR_line_MHz": 8.37}, "O1": {"Vzz_1e21_V_per_m2": 2.23, "asymmetry": 0.58, "isotope": "17O", "quadrupole_coupling_size_MHz": 1.38, "highest_NQR_line_MHz": 0.391}, "O2": {"Vzz_1e21_V_per_m2": 1.84, "asymmetry": 0.51, "isotope": "17O", "quadrupole_coupling_size_MHz": 1.14, "highest_NQR_line_MHz": 0.327}}}, "structure": {"cell": {"a": 6.154, "b": 9.178, "c": 6.535}, "sites": [["Li", "4c", 0, 0.3378, 0.25], ["Cd", "4a", 0, 0, 0], ["Nb", "4c", 0, 0.6434, 0.25], ["O", "8f", 0, 0.2468, 0.5151], ["O", "8g", 0.2311, 0.5104, 0.25]], "relaxed_in": "r²SCAN", "starting_structure": "a calculated one from the Alexandria database"}, "ground_state": {"method": "r²SCAN", "program": "dft", "energy_above_hull_meV_per_atom": 59, "magnetic_order": "none"}, "notes_on_the_results": {"notes": ["By Löwdin's projections, Nb's d orbitals hold 3.20 electrons, and dxy + dx²−y² − (dxz + dyz)/2 − dz² is +0.06, with z along the axis of Vzz. These counts move charge from anions to cations, so they compare only between sites with like neighbours, and to about 0.03 electron. A positive imbalance makes Vzz more positive, but uneven p orbitals, which aren't counted, often outweigh it.", "Where the asymmetry is near 1, Vzz's sign and axis say little."]}, "run_times": {"this_property": ["r²SCAN single point with electric field gradients (14 atoms, 192 k-points): 5 s on 4 vCPUs (AMD EPYC).", "r²SCAN single point (14 atoms, 192 k-points): 7 s on 4 vCPUs (AMD EPYC).", "Together these used 48 vCPU-seconds."]}}